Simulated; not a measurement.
{"formula": "Ag2HgSiSeS3", "space_group": "Cm", "property": "electronic permittivity and Born charges", "method": {"name": "HSE06 perturbation theory, with the ions held, on the structure from r²SCAN", "program": "dft", "known_error": "In our tests of HSE06 on 19 crystals without moments, the electronic permittivity was typically 2% from the measured one, and at worst 35% too low."}, "notes": ["Those differ slightly, which adds to the error of any difference between the runs, and can by itself fail a check.", "The indices and the reflectance, at normal incidence, hold well below the gap and above the vibrations, and the polarisability is by Clausius and Mossotti's relation. A single permittivity is a mean over directions, and the single index and the reflectance follow from the mean electronic permittivity. The principal indices are listed lowest first, and the birefringence is their spread.", "Tensors have x along a and y in the plane of a and b, and a Born tensor is that of the atom at its site's listed position, with a row for each direction of the field. An element's sites are numbered in the structure's order.", "The structure's stability wasn't tested in HSE06.", "The values leave out spin–orbit coupling.", "The remaining notes are on the crystal's structure and ground state.", "r²SCAN puts Cu's and Ag's filled d levels too high, so such a compound's gap is typically 0.6 to 1.1 eV too narrow, and can close."], "caution": "Some of these results are doubtful; see the notes after them.", "structure": {"cell": {"a": 8.042, "b": 7.894, "c": 7.048, "beta": 124.17}, "sites": [["Ag", "4b", 0, 0.2235, 0], ["Hg", "2a", 0.4658, 0, 0.4936], ["Si", "2a", 0.9671, 0, 0.4786], ["Se", "2a", 0.3106, 0, 0.7364], ["S", "2a", 0.8572, 0, 0.6923], ["S", "4b", 0.3718, 0.2835, 0.2588]], "relaxed_in": "r²SCAN", "starting_structure": "a calculated one from the Open Quantum Materials Database"}, "values": {"electronic_permittivity": 6.44, "refractive_index": 2.54, "principal_refractive_indices": [2.474, 2.524, 2.613], "birefringence": 0.139, "reflectance_below_the_gap": 0.189, "electronic_polarisability_Å3_per_formula_unit": 28.5, "electronic_permittivity_tensor": [[6.83, 0, 0.01], [0, 6.37, 0], [0.01, 0, 6.12]], "born_charges_e": [{"site": "Ag", "mean": 1.14, "tensor": [[1.06, 0.08, -0.02], [-0.09, 1.03, 0], [0.05, -0.04, 1.33]]}, {"site": "Hg", "mean": 2.68, "tensor": [[3.18, 0, -0.17], [0, 3.08, 0], [-0.01, 0, 1.78]]}, {"site": "Si", "mean": 2.9, "tensor": [[3.16, 0, 0.13], [0, 3.16, 0], [-0.24, 0, 2.39]]}, {"site": "Se", "mean": -1.72, "tensor": [[-2.5, 0, -0.52], [0, -1.07, 0], [-0.28, 0, -1.59]]}, {"site": "S1", "mean": -2.03, "tensor": [[-3.24, 0, 0.67], [0, -1.23, 0], [0.32, 0, -1.63]]}, {"site": "S2", "mean": -2.05, "tensor": [[-1.36, -0.15, -0.04], [0, -3.0, -0.58], [0.06, -0.32, -1.8]]}]}, "ground_state": {"method": "r²SCAN", "program": "dft", "energy_above_hull_meV_per_atom": 29, "magnetic_order": "none"}, "notes_on_the_results": {"notes": ["Where the gap without exact exchange is narrow or closed, as it is here, HSE06's electronic permittivity can be far off."]}, "run_times": {"this_property": ["HSE06 single point (8 atoms, 45 k-points): 27 s on 16 vCPUs (AMD EPYC).", "HSE06 DFPT permittivity and Born charges with their ground state (8 atoms, 45 k-points): 18 min on 16 vCPUs (AMD EPYC).", "HSE06 DFPT permittivity and Born charges with their ground state (8 atoms, 180 k-points, 6×6×6 k-mesh for the field's response in a reduced basis, 800-point k-mesh for the sum of the electric susceptibility, 18-point k-mesh for the exact exchange in that response): 37 min on 32 vCPUs (AMD EPYC).", "r²SCAN DFPT permittivity and Born charges with their ground state (8 atoms, 45 k-points): 64 s on 16 vCPUs (AMD EPYC).", "r²SCAN DFPT permittivity and Born charges with their ground state (8 atoms, 128 k-points, 432-point k-mesh for the density and further k-points of its own for the field's response): 2.4 min on 16 vCPUs (AMD EPYC).", "Together these used 26 vCPU-hours."]}}